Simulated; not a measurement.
{"formula": "Ba4RhPt", "space_group": "C2/c", "property": "magnetic ground state among collinear orders", "method": {"name": "r²SCAN+rVV10", "program": "dft", "known_error": "On metals with no moment on V to Ni or in an f shell in our tests, it told rightly whether a magnet has a net moment or is an antiferromagnet in 4 of 7, gave moments to 7 of 18 that have no magnetic order, and made weak magnets' moments several times too large. Its competing phases and elements may have used any of our builds. Put on one zero, their energies agreed within 0.13 meV per atom in nine of ten, but about one magnetic run in fifty ended in another state."}, "notes": ["The moments are spins alone, and a site's is that within a sphere whose radius is about 0.4 of its atom's shortest bond.", "A label such as Ba2 counts that element's sites, in the structure's order."], "caution": "Some of these results are doubtful; see the notes after them.", "values": {"magnetic_order": "antiferromagnetic", "kind_of_order_is_decided_in_this_method": true, "net_moment_μB_per_formula_unit": 0.0, "site_moments_μB": {"Ba2": [0.02, -0.02], "Rh": [0.02, -0.02]}, "list_of_orders": [{"order": "the ground state's order (spins opposed in all of the Ba2–Rh pairs at 3.31 Å, all of the Ba2–Ba2 pairs at 4.20 Å and all of the Rh–Rh pairs at 6.95 Å)", "energy_meV_per_magnetic_atom": -27}, {"order": "spins opposed in none of the Ba1–Ba2 pairs at 4.16 Å and all of the Ba2–Ba2 pairs at 4.20 Å", "energy_meV_per_magnetic_atom": -22}, {"order": "spins opposed in all of the Ba1–Ba2 pairs at 4.16 Å and half of the Ba2–Ba2 pairs at 4.20 Å", "energy_meV_per_magnetic_atom": -13.9}, {"order": "parallel spins", "energy_meV_per_magnetic_atom": 0}]}, "structure": {"cell": {"a": 9.064, "b": 17.669, "c": 7.711, "beta": 125.94}, "sites": [["Ba", "8f", 0.2418, 0.184, 0.2496], ["Ba", "8f", 0.2475, 0.0506, 0.7455], ["Rh", "4e", 0, 0.0855, 0.25], ["Pt", "4e", 0, 0.5735, 0.25]], "relaxed_in": "r²SCAN+rVV10", "starting_structure": "a calculated one from the Alexandria database"}, "ground_state": {"method": "r²SCAN+rVV10", "program": "dft", "energy_above_hull_meV_per_atom": 30}, "notes_on_the_results": {"notes": ["By their coarse meshes of k-points, the list's energies can be several meV off.", "Another structure of this formula, one from Alexandria in space group P2_1/c, lies 7 meV per atom below the crystal.", "Spins are opposed in all of the Rh–Rh pairs at 4.90 Å and in all at 6.98 Å. Each spin is spread over several atoms or lies between them. The spin density's absolute value adds up to 0.92 μB per formula unit, and the moments within atomic spheres, without their signs, to 0.06. The state that counts as parallel spins has a net moment of 0.62 μB per formula unit. DFT often gives a metal weak moments that the real one lacks, so this one's may not be real.", "This is the lowest state found from 16 collinear starts. The list's distances and energies, per Rh, are from rougher runs with fewer k-points, on the structure relaxed from parallel spins. With the two compared states relaxed and with the full k-points, this state lies 18.3 meV per Rh below parallel spins. Most of the moment lies outside the spheres of the atoms that count as magnetic, so these energies aren't couplings between those atoms' spins. The list leaves out the starts that lost their opposed spins, or that were compared only on other k-points, and some higher states. On the structure relaxed from parallel spins, this order lies 16.7 meV per Rh below them with the full k-points, and 15.6 below them with a finer mesh.", "Its bands and formation energy have no values with spin–orbit coupling, since the run with it ended with other moments than the run without, which may or may not be the coupling's doing.", "Another opposed order of its spins, which wasn't relaxed, may lie as low, and would have somewhat different moments and bands."]}}